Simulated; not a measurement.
{"formula": "La2ZnGa3", "space_group": "Fmmm", "property": "electric field gradients and quadrupole couplings", "method": {"name": "r²SCAN", "program": "dft", "known_error": "In our tests on 74 crystals, none a known magnet or with a U, 83 quadrupole couplings lay typically 10% from the measured ones, but small ones can be far off, and in four salts with nearly degenerate d orbitals Fe's Mössbauer splittings were mostly 1.6 to 3 times too large."}, "notes": ["The gradients are for atoms at rest. Vzz is the tensor's principal value of largest size. A coupling is the size of eQVzz/h, for the isotope's tabulated quadrupole moment Q (Stone, IAEA, INDC(NDS)-0833, 2021). A site's number counts its element's sites in the structure's order.", "The gradients are those of the magnetic state, whose order, uneven filling of the orbitals or slight distortion can give a site a gradient or an asymmetry that the structure's symmetry forbids. Where it makes a site's atoms differ, the largest is given. An NQR line leaves out the hyperfine field of that order, which would split it."], "caution": "Some of these results are doubtful; see the notes after them.", "values": {"sites": {"La1": {"Vzz_1e21_V_per_m2": -1.54, "asymmetry": 0.57, "isotope": "139La", "quadrupole_coupling_size_MHz": 7.69, "highest_NQR_line_MHz": 1.59}, "La2": {"Vzz_1e21_V_per_m2": -2.78, "asymmetry": 0.28, "isotope": "139La", "quadrupole_coupling_size_MHz": 13.9, "highest_NQR_line_MHz": 2.95}, "Zn": {"Vzz_1e21_V_per_m2": 5.46, "asymmetry": 0.07, "isotope": "67Zn", "quadrupole_coupling_size_MHz": 16.1, "highest_NQR_line_MHz": 4.83}, "Ga1": {"Vzz_1e21_V_per_m2": 0.86, "asymmetry": 1.0, "isotope": "69Ga", "quadrupole_coupling_size_MHz": 3.56, "highest_NQR_line_MHz": 2.05}, "Ga2": {"Vzz_1e21_V_per_m2": -1.35, "asymmetry": 0.25, "Vzz_axis": "towards a neighbouring Zn", "isotope": "69Ga", "quadrupole_coupling_size_MHz": 5.59, "highest_NQR_line_MHz": 2.82}}}, "structure": {"cell": {"a": 8.858, "b": 8.661, "c": 14.965}, "sites": [["La", "8f", 0.25, 0.25, 0.25], ["La", "8g", 0.2513, 0, 0], ["Zn", "8i", 0, 0, 0.1668], ["Ga", "8i", 0, 0, 0.3331], ["Ga", "16m", 0, 0.2506, 0.4165]], "relaxed_in": "r²SCAN", "starting_structure": "a calculated one from the Alexandria database"}, "ground_state": {"method": "r²SCAN", "program": "dft", "energy_above_hull_meV_per_atom": 17, "magnetic_order": "ferromagnetic"}, "notes_on_the_results": {"notes": ["At Ga1, a coarser mesh of k-points changes the gradient by 14%.", "At Ga2, a coarser mesh of k-points changes the gradient by 10%.", "By Löwdin's projections, Ga1's p orbital along the axis of Vzz holds 0.77 electrons, and the two across it 0.91 each on average; Ga2's p orbital along the axis of Vzz holds 0.91 electrons, and the two across it 0.83 each on average. These counts move charge from anions to cations, so they compare only between sites with like neighbours, and to about 0.03 electron. In our tests an imbalance of under 0.2 electron followed the gradient poorly.", "At La1, La2 and Zn, a coarser mesh of k-points may change the gradient by up to a quarter, or by 0.04 × 10²¹ V/m² where it is small.", "Where the asymmetry is near 1, Vzz's sign and axis say little.", "The remaining notes are on the crystal's structure and ground state.", "DFT often gives a metal weak moments that the real one lacks, so this one's may not be real."]}, "run_times": {"this_property": ["r²SCAN single point with electric field gradients, 2 runs (12 atoms, spin-polarised): 46 s (360 k-points) and 80 s (720 k-points) on 16 vCPUs (AMD EPYC).", "r²SCAN single point (12 atoms, 360 k-points, spin-polarised): 49 s on 16 vCPUs (AMD EPYC).", "Together these used 47 vCPU-minutes."]}}